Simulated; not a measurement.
{"formula": "C9H12OS5", "space_group": "P-1", "property": "orbital make-up of the electronic states", "method": {"name": "r²SCAN+rVV10, with Löwdin's projections of the states", "program": "our DFT code", "known_error": "In our tests on 61 crystals, our DFT code and VASP agreed within 0.05 eV on a centre and 1 point on a share nine times in ten, but another choice of orbitals often changes a share by 10 to 60% of itself, and typically moves a centre by 0.1 eV, or by 0.3 for an early metal's d and 0.7 for a metal's p."}, "notes": ["Our DFT code projects the states on free atoms' orbitals, made orthogonal by Löwdin's method, and our own script averages over energy, so counts and shares are approximate.", "A shell's centre is the mean energy of the middle 80% of its filled states, over all its element's atoms, and its marks are the means around their 10% and 90% points. Its count includes its share of the bonds, so a formally empty shell has one too.", "What a shell has below the lowest energy that is counted, as in the 2s bands of N, O and F, is left out, so its count can be short.", "Energies are from the valence-band top, and states are counted down to −12 eV. A shell may have gaps between its marks, so its centre is a mean and needn't be a level. Weight in a distant band can pull a mark far out, and the centre too.", "The shares of the highest filled and the lowest empty state are means over any states that are degenerate with them. Those within 0.3 eV can differ, since a flatter band nearby can outweigh that state.", "The rest of the states lies in shells that aren't named, such as most elements' outer s, or in no orbital, as between the atoms.", "The remaining notes are on the crystal's structure and ground state.", "In a crystal of molecules, the gap in r²SCAN+rVV10 was typically 35 to 45% narrower than by G₀W₀ in our tests."], "structure": {"cell": {"a": 8.248, "b": 8.619, "c": 9.791, "alpha": 98.38, "beta": 106.61, "gamma": 113.12}, "sites": [["C", "2i", 0.017, 0.3284, 0.1303], ["C", "2i", 0.1125, 0.9875, 0.3073], ["C", "2i", 0.1806, 0.7677, 0.871], ["C", "2i", 0.2136, 0.8801, 0.3457], ["C", "2i", 0.2248, 0.3266, 0.8599], ["C", "2i", 0.2218, 0.3064, 0.0103], ["C", "2i", 0.3308, 0.6878, 0.4917], ["C", "2i", 0.341, 0.8608, 0.2925], ["C", "2i", 0.4072, 0.9381, 0.1802], ["H", "2i", 0.051, 0.4645, 0.1274], ["H", "2i", 0.1194, 0.335, 0.2349], ["H", "2i", 0.1229, 0.0235, 0.2069], ["H", "2i", 0.1487, 0.4007, 0.8211], ["H", "2i", 0.1731, 0.1082, 0.3992], ["H", "2i", 0.188, 0.7006, 0.7707], ["H", "2i", 0.2133, 0.9032, 0.8696], ["H", "2i", 0.2853, 0.2212, 0.0447], ["H", "2i", 0.3074, 0.4374, 0.092], ["H", "2i", 0.3349, 1.0133, 0.1387], ["H", "2i", 0.3719, 0.4018, 0.8703], ["H", "2i", 0.4403, 0.9725, 0.7689], ["O", "2i", 0.0318, 0.2359, 0.006], ["S", "2i", 0.1358, 0.1246, 0.7143], ["S", "2i", 0.1671, 0.7692, 0.4763], ["S", "2i", 0.3747, 0.7737, 0.0204], ["S", "2i", 0.3699, 0.5762, 0.6104], ["S", "2i", 0.4442, 0.7354, 0.3683]], "relaxed_in": "r²SCAN+rVV10", "starting_structure": "a measured one from the Crystallography Open Database"}, "values": {"filled_shells": {"C 2p": {"electrons_per_atom": 2.8, "centre_eV": -5.64, "lower_mark_eV": -9.1, "upper_mark_eV": -2.5}, "H 1s": {"electrons_per_atom": 0.7, "centre_eV": -5.73, "lower_mark_eV": -9.9, "upper_mark_eV": -2.1}, "O 2p": {"electrons_per_atom": 4.4, "centre_eV": -3.94, "lower_mark_eV": -8.4, "upper_mark_eV": -1.1}, "S 3p": {"electrons_per_atom": 3.9, "centre_eV": -2.86, "lower_mark_eV": -7.0, "upper_mark_eV": -0.3}}, "shares_within_0.3_eV_of_the_valence_band_top_percent": {"S 3p": 82, "C 2p": 12, "H 1s": 2, "O 2p": 1, "the rest": 2}, "shares_within_0.3_eV_of_the_conduction_band_bottom_percent": {"S 3p": 48, "C 2p": 42, "H 1s": 1, "the rest": 9}, "shares_of_the_highest_filled_state_percent": {"S 3p": 92, "C 2p": 4, "H 1s": 2, "the rest": 2}, "shares_of_the_lowest_empty_state_percent": {"S 3p": 47, "C 2p": 41, "H 1s": 2, "the rest": 9}}, "ground_state": {"method": "r²SCAN+rVV10", "program": "our DFT code", "energy_above_hull_meV_per_atom": 168, "magnetic_order": "none"}, "notes_on_the_results": {"notes": ["The remaining notes are on the crystal's structure and ground state.", "Its volume ends 6% smaller than in the measured structure from which it began. The calculation leaves out thermal and zero-point expansion."]}, "run_times": {"this_property": ["Our DFT code, r²SCAN+rVV10 single point with density of states (54 atoms, 48 k-points, 448-point k-mesh for the density of states): 1.8 min on 16 vCPUs (AMD EPYC)."]}}